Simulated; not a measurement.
{"formula": "SrTeO3·H2O", "space_group": "P2_1/c", "property": "relaxed structure and formation energy", "method": {"name": "r²SCAN+rVV10", "program": "dft", "known_error": "On layered crystals in our tests, it missed measured formation enthalpies by 0.08 eV per atom and volumes by 1.9% on average. Its competing phases and elements may have used any of our builds. Put on one zero, their energies agreed within 0.13 meV per atom in nine of ten, but about one magnetic run in fifty ended in another state."}, "notes": ["A learned potential took the relaxation's first steps, and DFT finished it. No distortion of lower symmetry was looked for, except any that an order of spins or orbitals brings, so the crystal may be unstable against one.", "The values with spin–orbit coupling rest on a further run, with no atom moved. All the others leave it out.", "The hull is built from a list of measured and predicted phases of these elements, in the same method. Most of those were relaxed by a learned potential and then loosely by DFT, which in a few left the potential's cell as it was.", "The formation energy leaves out zero-point energy, which matters with so much hydrogen.", "A label such as H1 counts that element's sites, in the structure's order.", "Our list of phases has no other structure of this formula, so none was compared.", "The gap in r²SCAN+rVV10 is typically 20 to 30% too narrow, by our tests."], "values": {"formation_energy_eV_per_atom": -1.771, "energy_above_hull_meV_per_atom": 0, "cohesive_energy_eV_per_atom": 4.34, "band_gap_eV": 4.28, "gap_is_direct": true, "least_direct_gap_eV": 4.28, "density_g_per_cm3": 4.33, "volume_Å3_per_atom": 13.48, "magnetic_order": "none", "formation_energy_with_spin_orbit_eV_per_atom": -1.765, "band_gap_with_spin_orbit_eV": 4.26, "least_direct_gap_with_spin_orbit_eV": 4.26, "dimensions_of_bonding": 2, "is_polar": false, "nearest_neighbours_Å": {"H–O": 0.99, "Te–O": 1.87, "Sr–O": 2.5}, "neighbours": {"Sr": "7 O at 2.50 to 2.66 Å [1 more O at 3.45 Å]", "H1 and H2": "1 O at 0.99 to 1.00 Å, facing 1 O at 1.67 to 1.73 Å (O–H···O 172 to 174°)", "Te": "3 O (2 at 1.87 and 1 at 1.88 Å) [TeO₃ trigonal pyramid]", "O1": "1 Te at 1.87 Å and 3 Sr (1 at 2.52 and 2 at 2.61 Å)", "O2": "1 H at 1.67 Å (bonded to another atom), 1 Te at 1.88 Å and 2 Sr at 2.52 and 2.66 Å", "O3": "1 H at 1.73 Å (bonded to another atom), 1 Te at 1.87 Å and 1 Sr at 2.50 Å", "O4": "2 H at 0.99 and 1.00 Å (105° apart) and 1 Sr at 2.58 Å"}, "shortest_distances_of_other_pairs_Å": {"Sr–Sr": 3.99}, "lowest_mixture_of_other_formulas": [{"formula": "Sr3Te4O11", "space_group": "P-1", "share_of_atoms": 0.562, "formation_energy_eV_per_atom": -2.019, "structure_is_from": "the Materials Project"}, {"formula": "Sr(OH)2·8H2O", "space_group": "P4/ncc", "share_of_atoms": 0.259, "formation_energy_eV_per_atom": -1.251, "structure_is_from": "the Materials Project"}, {"formula": "Sr(OH)2·H2O", "space_group": "Pmc2_1", "share_of_atoms": 0.179, "formation_energy_eV_per_atom": -1.678, "structure_is_from": "the Materials Project"}], "energy_above_that_mixture_meV_per_atom": -12}, "structure": {"cell": {"a": 7.647, "b": 7.13, "c": 8.286, "beta": 107.27}, "sites": [["Sr", "4e", 0.1028, 0.143, 0.3361], ["H", "4e", 0.3039, 0.053, 0.709], ["H", "4e", 0.4913, 0.0817, 0.6688], ["Te", "4e", 0.2909, 0.6801, 0.5076], ["O", "4e", 0.0669, 0.6924, 0.9493], ["O", "4e", 0.2002, 0.0187, 0.8571], ["O", "4e", 0.2801, 0.5806, 0.7135], ["O", "4e", 0.357, 0.0832, 0.616]], "relaxed_in": "r²SCAN+rVV10", "before_relaxation": {"source": "a calculated one from the Materials Project", "space_group": "P2_1/c", "cell": {"a": 7.979, "b": 7.257, "c": 8.404, "beta": 107.27}, "sites": [["Sr", "4e", 0.1008, 0.139, 0.337], ["H", "4e", 0.3063, 0.0574, 0.7049], ["H", "4e", 0.4862, 0.086, 0.6614], ["Te", "4e", 0.2808, 0.6724, 0.5063], ["O", "4e", 0.0647, 0.6971, 0.9497], ["O", "4e", 0.1939, 0.0227, 0.852], ["O", "4e", 0.2785, 0.5725, 0.7132], ["O", "4e", 0.356, 0.0874, 0.6121]]}}, "notes_on_the_results": {"notes": ["Through its 7 O, Sr shares edges with 3 Sr and 1 Te, and corners with 2 Sr and 4 Te. Through its 3 O, Te shares an edge with 1 Sr, and corners with 4 Sr.", "The strongest bonds, judged by their lengths, form layers, and the shortest contact between those is H–O at 1.73 Å. Between atoms other than H it is O–O at 2.71 Å.", "The formation energy is relative to fcc Sr (ferromagnetic in r²SCAN+rVV10, unlike the real metal; the moments lower that metal by about 8 meV per Sr atom), H₂ molecules, trigonal Te and O₂ molecules.", "The relaxed crystal is itself among the listed phases, one from the Materials Project, and the Materials Project or the COD lists a sample in its space group.", "No moments survive from a start with parallel spins.", "The band gap is direct, at Γ."]}, "run_times": {"relaxation_and_ground_state": ["The learned potential PET-MAD, first guess at the structure, which DFT may not use (32 atoms): 13 s on 4 vCPUs (AMD EPYC).", "r²SCAN+rVV10 single point (32 atoms, 24 k-points, spin-polarised): 11 s on 16 vCPUs (AMD EPYC).", "r²SCAN+rVV10 single point (32 atoms, 16 k-points): 13 s on 4 vCPUs (AMD EPYC).", "r²SCAN+rVV10 relaxation, 2 runs (32 atoms): 15 s (90 k-points, 2 steps) and 21 s (24 k-points, 11 steps) on 16 vCPUs (AMD EPYC).", "r²SCAN+rVV10 single point with band energies, 2 runs (32 atoms, 24 k-points): 5 s (bands at 5 k-points) and 21 s (bands at 73 k-points) on 16 vCPUs (AMD EPYC).", "r²SCAN+rVV10+SOC single point with band energies (32 atoms, 16 k-points, bands at 13 k-points): 20 s on 16 vCPUs (AMD EPYC).", "Together these used 27 vCPU-minutes."]}}